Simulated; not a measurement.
{"material": "amorphous As₃₉Se₅₅S₆", "nominal_atomic_percent": {"As": 39.0, "S": 6.0, "Se": 55.0}, "how_its_cells_were_made": "A learned potential (a NEP) cooled 6 melts of about 100 atoms (starting temperature 1200 K) at 0.7 K/ps, under 0.3 GPa, and another, PET-MAD, annealed them. VASP, in r²SCAN+rVV10 without spin, then relaxed each glass's atoms and volume at 0 K. The melts were cooled under a load, which was chosen to bring six trial glasses near their measured densities. So fast a quench leaves more disorder than a real glass has, and the composition may really crystallise or unmix.", "cell": "Number 5 of 6. One cell's values scatter about the glass's.", "atoms_in_the_cell": {"As": 38, "S": 6, "Se": 54}, "structure": {"method": "A learned potential's quench, last relaxed in r²SCAN+rVV10 by our DFT code.", "cubic_cell_side_angstrom": 14.148, "positions_angstrom": {"As": [[2.82, 9.08, 6.23], [12.89, 2.06, 5.28], [9.63, 11.63, 2.82], [11.25, 5.17, 4.6], [10.11, 7.55, 3.03], [4.47, 10.09, 0.79], [5.8, 1.44, 5.97], [7.28, 7.85, 7.92], [1.56, 4.67, 3.87], [13.71, 6.96, 5.8], [4.51, 5.97, 2.93], [6.89, 6.3, 4.82], [1.69, 13.4, 7.0], [5.8, 2.89, 1.84], [7.21, 4.08, 8.96], [12.42, 12.35, 4.89], [10.54, 4.26, 9.63], [2.5, 11.58, 12.6], [0.05, 10.13, 8.17], [12.63, 9.46, 11.26], [4.5, 1.3, 12.98], [4.35, 12.37, 5.68], [7.51, 4.12, 12.12], [9.9, 11.9, 10.85], [10.3, 13.74, 14.13], [7.65, 10.27, 13.37], [4.04, 5.1, 9.96], [3.35, 1.85, 8.6], [8.43, 1.34, 3.93], [13.24, 2.21, 9.1], [0.35, 13.12, 10.12], [11.42, 8.12, 8.24], [11.88, 4.79, 13.23], [9.86, 7.54, 13.6], [0.61, 6.75, 12.33], [3.79, 8.4, 11.3], [8.66, 9.87, 5.34], [5.54, 10.74, 4.1]], "S": [[11.32, 3.01, 3.96], [13.76, 13.42, 7.94], [2.14, 9.92, 11.02], [2.26, 10.59, 0.43], [6.36, 2.79, 10.66], [5.18, 11.84, 2.16]], "Se": [[7.69, 7.72, 3.01], [11.38, 0.2, 5.7], [7.37, 5.97, 10.5], [1.59, 2.17, 12.35], [9.74, 3.22, 11.65], [0.59, 13.22, 4.48], [4.04, 10.77, 7.45], [8.59, 9.91, 7.75], [14.15, 5.26, 14.12], [7.95, 10.51, 10.99], [11.9, 12.43, 2.54], [10.89, 7.86, 10.56], [10.93, 2.19, 8.39], [13.42, 8.52, 13.31], [10.07, 5.44, 0.64], [0.64, 10.15, 5.82], [13.85, 7.73, 8.57], [5.74, 8.04, 6.07], [0.14, 1.15, 3.48], [5.64, 5.15, 0.93], [13.16, 0.71, 11.04], [13.1, 6.21, 3.44], [2.12, 1.59, 6.53], [5.87, 13.48, 7.18], [8.6, 6.3, 6.59], [11.83, 10.52, 8.02], [9.09, 12.26, 5.14], [12.36, 2.69, 0.17], [2.21, 6.28, 2.2], [1.16, 0.96, 0.2], [6.65, 1.7, 14.03], [3.95, 3.99, 4.17], [3.39, 9.64, 3.94], [2.89, 7.02, 13.1], [6.16, 0.45, 3.77], [8.09, 2.1, 6.27], [5.15, 11.04, 12.86], [10.5, 9.05, 1.21], [9.12, 13.85, 12.06], [7.44, 7.89, 13.54], [12.37, 5.15, 6.75], [3.02, 7.17, 9.3], [3.33, 0.08, 0.62], [5.15, 4.59, 7.84], [11.36, 11.04, 12.58], [2.07, 3.69, 9.43], [1.75, 5.92, 5.93], [8.43, 13.28, 1.47], [2.66, 13.84, 9.66], [7.92, 3.46, 2.84], [3.4, 3.43, 13.21], [10.23, 1.87, 0.74], [10.88, 9.11, 4.78], [12.88, 4.28, 10.3]]}}, "density": {"method": "The volume that VASP's r²SCAN+rVV10 gave after the learned potential's quench.", "known_error": "It was about 4% under the measured density in 32 chalcogenide glasses and films.", "g_per_cm3": 4.28}, "thermal_conductivity": {"method": "Calculated by the harmonic theory of Allen and Feldman, in r²SCAN+rVV10 without spin, by our plane-wave PAW DFT code. That relaxed the cell's atoms again at its volume, to 0.003 eV/Å, and found its force constants by perturbation theory, at 300 eV and Γ. They were interpolated to 4×4×4 wavevectors, with the long-ranged forces of the Born charges. A mode's diffusivity sums its couplings to the others by the heat flux, and we gave that sum's delta function a Gaussian's standard deviation of 0.41 meV, which is four spacings of the lower half of the modes. The modes have Bose–Einstein statistics, and the structure is frozen at every temperature. Anharmonicity, the long free paths of sound waves, any electrons' heat and a film's interfaces are left out.", "known_error": "It usually reads low, and it failed its check on changes. For about 35 chalcogenide glasses and films at room temperature, it gave a median of about 0.75 of the measured value, and 0.6 to 1.15 for eight in ten. Most bulk selenides read about 0.7, as did Ge₂Sb₂Te₅, the best-measured film, while one laboratory's films and two Te-rich glasses mostly read high. It followed the changes among bulk Ge–Ga–Se glasses, but among like tellurides it did worse than assuming none. Other temperatures are unchecked, and many such glasses soften or crystallise below 600 K.", "at_300_k_w_per_m_k": 0.148, "along_x_y_and_z_at_300_k_w_per_m_k": [0.153, 0.151, 0.14], "by_temperature_w_per_m_k": {"100 K": 0.132, "150 K": 0.141, "200 K": 0.145, "250 K": 0.147, "300 K": 0.148, "400 K": 0.149, "500 K": 0.15, "600 K": 0.15}}, "dielectric_response": {"method": "Perturbation theory in r²SCAN+rVV10 by our DFT code, on one shifted k-point, with the ions' part from the harmonic modes at Γ. One soft mode can dominate that part in a cell.", "known_error": "These weren't checked against measurements, and defect levels in a quenched cell's gap can inflate them. In 99 chalcogenide cells the electronic constant was a median 6% above that of a method in VASP, and the static one 9%. In this cell, the program warned that the k-points may be too few for this response.", "electronic_dielectric_constant": 8.87, "static_dielectric_constant": 15.7, "mean_born_charges_e": {"As": 1.81, "S": -1.57, "Se": -1.1}}, "run_times": ["r²SCAN+rVV10 relaxation, perturbation theory with a field and Allen–Feldman sums in our DFT code (98 atoms): 1,087 s on 16 vCPUs (AMD EPYC)."]}